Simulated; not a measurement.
{"formula": "CaIn2", "space_group": "P6_3/mmc", "property": "shifts of the vibrations at Γ with pressure", "method": {"name": "harmonic modes at Γ, from force constants by perturbation theory in r²SCAN, in cells with 2% less and more volume, with the shape and atoms relaxed", "program": "The DFT code, with our own scripts for the modes and their slopes", "known_error": "In our only test on a metal, Sb, the slope was nearly twice the measured one, while in 14 insulators without moments, half of 62 measured slopes, all under 10 cm⁻¹ per GPa, were met within 0.4."}, "notes": ["A Grüneisen parameter is −d ln ν/d ln V, and a slope is that times the frequency over the bulk modulus, both at zero pressure and 0 K.", "In our tests, two codes' Grüneisen parameters differed by up to 0.15 for lines above 170 cm⁻¹, and mostly by up to 0.4 for those from 90 to 150, and none under 90 was compared. For a line near 90 cm⁻¹ that pressure softens fast, they were −5.9 and −4.4.", "In our tests on 20 non-magnetic metals in r²SCAN, 1.5 times the k-points along each axis changed the highest line's Grüneisen parameter by 3% or less in 18, and by 10 and 14% in the other two.", "The k-points can move a metal's low modes far: in our tests a denser mesh raised one by half in one metal, and made a large imaginary one real in another."], "caution": "Some of these results are doubtful; see the notes after them.", "structure": {"cell": {"a": 4.899, "c": 7.804}, "sites": [["Ca", "2b", 0, 0, 0.25], ["In", "4f", "1/3", "2/3", 0.0498]], "relaxed_in": "r²SCAN", "starting_structure": "a calculated one from the Materials Project"}, "values": {"highest_mode_slope_cm-1_per_GPa": 7.0, "highest_mode_gruneisen_parameter": 1.61, "least_gruneisen_parameter_of_modes_from_50_cm-1": 0.7, "modes": [{"frequency_cm-1": 71, "symmetry": "E2u", "allowed_in": "neither Raman nor infrared", "gruneisen_parameter": 1.3, "slope_cm-1_per_GPa": 2.0, "kinetic_energy_and_motion": "In 100%"}, {"frequency_cm-1": 98, "symmetry": "B1g", "allowed_in": "neither Raman nor infrared", "gruneisen_parameter": 0.7, "slope_cm-1_per_GPa": 1.6, "kinetic_energy_and_motion": "In 99%"}, {"frequency_cm-1": 105, "symmetry": "B2u", "allowed_in": "neither Raman nor infrared", "gruneisen_parameter": 2.0, "slope_cm-1_per_GPa": 4.8, "kinetic_energy_and_motion": "In 100%"}, {"frequency_cm-1": 116, "symmetry": "A1g", "allowed_in": "Raman", "gruneisen_parameter": 1.2, "slope_cm-1_per_GPa": 3.2, "kinetic_energy_and_motion": "In 100%"}, {"frequency_cm-1": 124, "symmetry": "E2g", "allowed_in": "Raman", "gruneisen_parameter": 2.0, "slope_cm-1_per_GPa": 5.5, "kinetic_energy_and_motion": "In 56%, Ca 44%"}, {"frequency_cm-1": 133, "symmetry": "A2u", "allowed_in": "infrared", "gruneisen_parameter": 1.9, "slope_cm-1_per_GPa": 5.5, "kinetic_energy_and_motion": "Ca 85%"}, {"frequency_cm-1": 154, "symmetry": "E1g", "allowed_in": "Raman", "gruneisen_parameter": 1.4, "slope_cm-1_per_GPa": 5.0, "kinetic_energy_and_motion": "In 100%"}, {"frequency_cm-1": 164, "symmetry": "E1u", "allowed_in": "infrared", "gruneisen_parameter": 1.7, "slope_cm-1_per_GPa": 6.2, "kinetic_energy_and_motion": "Ca 85%"}, {"frequency_cm-1": 178, "symmetry": "E2g", "allowed_in": "Raman", "gruneisen_parameter": 1.55, "slope_cm-1_per_GPa": 6.2, "kinetic_energy_and_motion": "Ca 56%, In 44%"}, {"frequency_cm-1": 192, "symmetry": "B1g", "allowed_in": "neither Raman nor infrared", "gruneisen_parameter": 1.61, "slope_cm-1_per_GPa": 7.0, "kinetic_energy_and_motion": "Ca 99%"}], "bulk_modulus_GPa": 44, "percent_change_of_axes_for_1_percent_of_volume": {"a": 0.27, "c": 0.46}}, "ground_state": {"method": "r²SCAN", "program": "dft", "energy_above_hull_meV_per_atom": 0, "magnetic_order": "none"}, "notes_on_the_results": {"notes": ["If it's really a metal, free electrons largely hide the infrared lines.", "A separate calculation of its harmonic spectrum, by frozen waves, found no imaginary mode at its own wavevectors.", "The remaining notes are on the crystal's structure and ground state.", "Learned potentials relaxed some other structures of this formula and put them higher, and DFT didn't calculate them, so one may still be lower."]}, "run_times": {"this_property": ["r²SCAN relaxation in a fixed cell, 5 runs (6 atoms, 700 k-points): from 5 s (1 step) to 9 s (3 steps) on 16 vCPUs (AMD EPYC), summing to 37 s.", "r²SCAN DFPT Γ-point phonons with their ground state, 3 runs (6 atoms, 700 k-points): 90 s to 2.1 min each on 16 vCPUs (AMD EPYC), summing to 5.3 min.", "Together these used 94 vCPU-minutes."]}}